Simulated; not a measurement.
{"formula": "Cs2PbZnO4", "space_group": "I-4", "property": "band gap", "method": {"name": "HSE06, without phonons or spin–orbit coupling, but for the values that name the coupling", "program": "dft", "known_error": "In our tests on 31 oxides and halides of Zn, Cd, Ga, In, Ge, Sn or Sb, HSE06's gap was nearly always narrower than the measured one, by 0.55 eV on average."}, "notes": ["The change that spin–orbit coupling makes to the gap is from HSE06 made self-consistent with it."], "structure": {"cell": {"a": 6.303, "c": 8.139}, "sites": [["Cs", "2a", 0, 0, 0], ["Cs", "2c", 0, 0.5, 0.25], ["Pb", "2b", 0, 0, 0.5], ["Zn", "2d", 0, 0.5, 0.75], ["O", "8g", 0.1202, 0.255, 0.6336]], "relaxed_in": "r²SCAN", "starting_structure": "a calculated one from the Alexandria database"}, "values": {"band_gap_eV": 2.39, "gap_type": "direct", "valence_top_at": "Γ", "conduction_bottom_at": "Γ", "least_direct_gap_eV": 2.39, "band_gap_with_spin_orbit_eV": 2.41, "least_direct_gap_with_spin_orbit_eV": 2.41}, "ground_state": {"method": "r²SCAN", "program": "dft", "energy_above_hull_meV_per_atom": 48, "band_gap_eV": 1.39, "band_gap_with_spin_orbit_eV": 1.41, "magnetic_order": "none"}, "run_times": {"this_property": ["HSE06 single point with band energies (8 atoms, 108 k-points, bands at 2 k-points): 33 s on 16 vCPUs (Intel Xeon).", "HSE06 single point (8 atoms, 3×3×3 k-mesh): 15 s on 16 vCPUs (Intel Xeon).", "HSE06+SOC single point (8 atoms, 3×3×3 k-mesh): 33 s on 16 vCPUs (Intel Xeon).", "Together these used 22 vCPU-minutes."]}}